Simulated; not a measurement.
{"formula": "WSe2", "space_group": "P6_3/mmc", "property": "barrier to an ion's migration", "of": {"ion": "Se", "charge": -2, "mechanism": "interstitial", "path": "the easiest"}, "method": {"name": "a search for hops in the learned potential PET-MAD, which gave no path to be calculated in r²SCAN+rVV10", "program": "UPET 0.3.1 and ASE 3.30", "known_error": "For insulators' own interstitials we have compared only four barriers with measurements, and plain r²SCAN was 0.2 to 0.4 eV too low for F in three fluorites, and 0.06 for Ag in AgBr."}, "notes": ["Within one search, any second potential only recalculates the energies, with no atom moved, and its figures aren't given here.", "The values leave out spin–orbit coupling.", "The remaining notes are on the crystal's structure and ground state.", "The gap in r²SCAN+rVV10 is typically 20 to 30% too narrow, by our tests."], "structure": {"cell": {"a": 3.3, "c": 13.15}, "sites": [["W", "2c", "1/3", "2/3", 0.25], ["Se", "4f", "1/3", "2/3", 0.6233]], "relaxed_in": "r²SCAN+rVV10", "starting_structure": "a measured one from the Crystallography Open Database"}, "values": {"barrier_eV": null}, "ground_state": {"method": "r²SCAN+rVV10", "program": "dft", "energy_above_hull_meV_per_atom": 0, "magnetic_order": "none"}, "notes_on_the_results": {"notes": ["No barrier is given, since in the learned potential PET-MAD the atoms round the interstitial rearrange too far for it to be followed from site to site. That rests on structures that the potential relaxed and DFT didn't."]}, "run_times": {"this_property": ["The learned potential PET-MAD, relaxations and nudged elastic bands for an interstitial's hops, unfinished (55 atoms): 33 s on 16 vCPUs (AMD EPYC)."]}}